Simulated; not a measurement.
{"subject": "Diffusion of one Mn adatom on Fe(110)", "series": ["Adatoms on Fe(110), in which the adatom changes", "Mn adatoms on metals' bcc (110) faces, in which the substrate's metal changes"], "substrate": "The cell has Fe₆₄ and one adatom, in 9.91 × 9.91 Å at 109°, and is 21.6 Å high. It was cut from the bcc crystal (a = 2.861 Å in RPBE), with close-packed rows along x, and its lowest 32 atoms are held. In RPBE the slab's moments of over 0.3 μB are all parallel. The clean slab was relaxed in each semilocal method, also from one random shake, which found nothing lower by over 0.02 eV. No other reconstruction was tried, whatever the real face does.", "method": {"RPBE": "Plane-wave PAW in the DFT code, with a cutoff of 420 eV (the middle of a smooth one), 3 × 3 k-points centred on Γ, Gaussian smearing of 0.15 eV extrapolated to zero, and a dipole correction. Spin is collinear, with a free moment. Each site and saddle is converged to 0.03 eV/Å on DFT's own forces, and each saddle's DFT curvature along its path is negative or nearly zero, unless a doubt says otherwise. Forces had an SCF tolerance of 1e-6 eV an atom, which is looser than the default. Each energy had the default, and the program's search for lower electronic states. In a magnetic slab that search keeps the order of the slab's moments.", "r²SCAN+rVV10": "Converged in the same way at its own lattice constant (-0.2%), with a cutoff of 510 eV. Its points began at RPBE's, and it had no search of its own for other sites or paths.", "search": "The learned potential PET-OMat-S v1.0.0, corrected to this case's 11 RPBE points, proposed the structures. From 6 unlike places it found 1 site and traced 2 paths between sites, and 2 exchanges with one surface atom, of which DFT followed the lowest if it came within about 0.6 eV of the hops. Every energy here is DFT's, but which sites a saddle joins, and the stability of each point in other directions, rest on that corrected potential. An exchange that DFT didn't follow can still end far below the adatom's lowest site.", "left_out": "The energies have no zero-point or thermal part, and no spin–orbit coupling. The cell is neutral, and the surface has no defects but those named."}, "known_errors": ["Against 87 measured barriers on flat faces, mostly of metals, r²SCAN+rVV10's median error is 26% (0.08 eV), more often too high than too low, which misses our mark of 20%. Between cases that share an adatom or a substrate and differ by over 0.1 eV, it has the right order in 169 of 186 pairs, with a mean error of 47% of the mean difference. The measurements have errors too, and those of different laboratories sometimes differ severalfold. On the 67 that all three have, the median errors are 25% in r²SCAN+rVV10, 26% in PBEsol and 19% in RPBE.", "Against 26 measured adsorption energies of metal atoms, nearly all on metals, r²SCAN+rVV10's median error is 26% (0.53 eV; always guessing the measured median gives 15%), and it binds too strongly in 21. That misses our mark of 10%.", "A harder search from other starts, begun on another potential, was made for 24 random cases of this sort. It changed none of 31 barriers by over 0.03 eV, and 2 more had a value in only one of the searches. Rearranged structures are only met by chance, and it met one over 0.1 eV below the usual search's lowest in 1 of those cases. In one its lowest site was 1.6 eV (20%) higher.", "In 15 random cases on flat metals, two more layers with a finer k-mesh and more vacuum changed barriers by a mean of 0.01 eV (2% of their mean size) and at most 0.03 eV, and adsorption energies by a mean of 0.04 eV (1% or less of their mean size) and at most 0.14 eV. In 1 case the larger cell gave no barrier. In one more the two cells' lowest sites were unlike structures, 2.8 eV apart.", "In 11 random cases on flat metals, a wider cell changed barriers by a mean of 0.01 eV (3% of their mean size) and at most 0.07 eV, and adsorption energies by a mean of 0.04 eV (1% of their mean size) and at most 0.11 eV. In one more the two cells' lowest sites were unlike structures, 1.1 eV apart."], "meanings": "An adsorption energy is from the clean slab and the free atom, and is negative where the atom binds. A barrier for hopping is the highest saddle on the lowest route that was found from the adatom's lowest site to a copy of it, less that site's energy. A structure counts as rearranged, and not as a site, if an atom of the slab has left its place, or if the adatom lies over 2 Å below where it would touch the slab from above (by covalent radii).", "energies_eV": {"barrier for hopping, in the easiest direction": {"RPBE": 0.135, "r²SCAN+rVV10": 0.25}, "adsorption energy": {"RPBE": -3.006, "r²SCAN+rVV10": -3.381}}, "rates_per_second": {"about": "At 25, 100, 250 and 400 °C, for crossing one copy of that saddle from the site that its barrier counts from, by transition-state theory with no tunnelling or recrossing. Every method takes RPBE's prefactors, which treat the adatom alone, on a held slab, as a quantum harmonic oscillator. The prefactors haven't been checked against measurements, and an error of 0.1 eV in a barrier changes a rate 49-fold at 25 °C and 5.6-fold at 400 °C.", "hopping, in the easiest direction": {"prefactor": "1.8e12, 1.8e12, 1.8e12, 1.8e12 (from vibrations of 1.6, 2.5 and 5.0 THz at the site, and 2.2 and 5.2 THz across the saddle)", "note": "The barrier is under 3 kT from 250 °C in RPBE. The motion is then no longer by separate hops, and the rate is only a scale.", "RPBE": "9.5e9, 2.7e10, 9.1e10, 1.8e11", "r²SCAN+rVV10": "1.1e8, 7.6e8, 7.1e9, 2.4e10"}}, "routes_in_RPBE": {"barrier for hopping, in the easiest direction": "Routes of this height span the whole plane. On the corrected potential one of them has 1 move, of 2.5 Å, and advances by (-0.8, 2.3) Å."}, "sites_and_saddles_in_RPBE": {"lowest site": {"place": "a long bridge (the lattice's own site)", "nearest_neighbours_A": "2 Fe at 2.40, 1 Fe at 2.66, 1 Fe at 2.67", "height_over_the_clean_slab's_outermost_atom_A": 1.81, "most_displaced_atom_of_the_slab": "Fe, by 0.09 Å", "adatom's_Bader_charge_e": 0.33, "adatom's_Hirshfeld_moment_muB_along_the_top_layer's": -4.23, "change_in_the_work_function_eV": -0.45, "atoms_around_the_adatom_A": "Mn 0.00 0.00 0.00; Fe 0.86 1.23 -1.87; Fe -0.87 -1.22 -1.87; Fe 1.61 -1.13 -1.80; Fe -1.61 1.14 -1.79; Fe 0.00 0.00 -3.84; Fe -0.01 -3.50 -1.78; Fe 3.30 1.18 -1.78; Fe -3.31 -1.17 -1.78; Fe 0.01 3.51 -1.78"}, "saddle of the hop": {"energy_over_the_lowest_site_eV": 0.135, "place": "a short bridge", "nearest_neighbours_A": "2 Fe at 2.34", "height_over_the_clean_slab's_outermost_atom_A": 1.87, "most_displaced_atom_of_the_slab": "Fe, by 0.10 Å", "adatom's_Bader_charge_e": 0.35, "adatom's_Hirshfeld_moment_muB_along_the_top_layer's": -4.32, "change_in_the_work_function_eV": -0.5, "adatom's_rough_share_of_the_motion_along_the_path": 0.98, "atoms_around_the_adatom_A": "Mn 0.00 0.00 0.00; Fe -1.27 0.00 -1.97; Fe 1.27 0.00 -1.96; Fe -0.42 -2.30 -1.82; Fe 0.42 2.31 -1.82; Fe 2.06 -2.31 -1.83; Fe -2.05 2.32 -1.84; Fe 0.42 -1.18 -3.91; Fe -0.41 1.18 -3.91; Fe -3.70 0.01 -1.86; Fe -2.89 -2.33 -1.85; Fe 3.71 0.00 -1.85; Fe 2.89 2.34 -1.85"}}, "clean_surface": {"work_function_eV": {"RPBE": 4.62, "r²SCAN+rVV10": 4.99}, "top_layer's_d_band_centre_from_the_Fermi_level_eV": {"RPBE": {"Fe": -0.7}}, "largest_Hirshfeld_moment_of_an_atom_muB": {"RPBE": 2.73, "r²SCAN+rVV10": 2.88}}, "free_atom": {"moment_muB": {"RPBE": 5.0, "r²SCAN+rVV10": 5.0}}, "run_times": ["r²SCAN+rVV10 relaxation of a bulk metal in the DFT code (1 atoms): 10 s on 8 vCPUs (AMD EPYC).", "r²SCAN+rVV10 relaxation of a clean slab (64 atoms): 313 s on 16 vCPUs (AMD EPYC).", "RPBE relaxation of a bulk metal in the DFT code (1 atoms): 7 s on 8 vCPUs (AMD EPYC).", "RPBE relaxation of a clean slab, 2 runs (64 atoms): 170 to 349 s each on 16 vCPUs (Intel Xeon).", "search for sites and paths on the learned potential PET-OMat-S v1.0.0 (65 atoms): 133 s on 8 vCPUs (AMD EPYC).", "RPBE single points that steer the search in the DFT code, 3 runs (65 atoms): 19 to 34 s each on one H100.", "search for sites and paths on the learned potential PET-OMat-S v1.0.0, corrected to the DFT points so far, 2 runs (65 atoms): 129 to 140 s each on 8 vCPUs (AMD EPYC, Intel Xeon).", "RPBE points that settle a minimum, and its search for lower states, in the DFT code (65 atoms): 30 s on one H100.", "RPBE points that settle a saddle, and its search for lower states, in the DFT code (65 atoms): 34 s on one H100.", "RPBE single point of a clean slab, with the search for lower states, in the DFT code (64 atoms): 142 s on 16 vCPUs (AMD EPYC).", "RPBE states of a free atom in the DFT code (1 atoms): 13 s on 8 vCPUs (AMD EPYC).", "RPBE single points for the adatom's vibrations in the DFT code, 2 runs (65 atoms): 24 to 30 s each on one H100.", "r²SCAN+rVV10 single point of a clean slab, with the search for lower states, in the DFT code (64 atoms): 958 s on 16 vCPUs (Intel Xeon).", "r²SCAN+rVV10 states of a free atom in the DFT code (1 atoms): 39 s on 8 vCPUs (AMD EPYC).", "r²SCAN+rVV10 points that settle a minimum, and its search for lower states, in the DFT code (65 atoms): 51 s on one H100.", "r²SCAN+rVV10 points that settle a saddle, and its search for lower states, in the DFT code (65 atoms): 47 s on one H100."]}